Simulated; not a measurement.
{"formula": "TbRu2CP", "space_group": "Cmcm", "property": "Mössbauer parameters", "of": {"nucleus": "99Ru"}, "method": {"name": "r²SCAN", "program": "our DFT code", "known_error": "In our tests its isomer shifts missed 11 measured ones by 0.06 mm/s on average, of a range of 1.9."}, "notes": ["The parameters are for atoms at rest. Velocities are for the γ ray of 89.4 keV. The coupling is eQVzz, for the excited level's tabulated quadrupole moment Q of +231 mb (Stone, IAEA, INDC(NDS)-0833, 2021).", "The isomer shift is against Ru metal, from the density at the nucleus by a straight line that is fitted to the measured shifts of 11 sites. Four of those are complex ions, which we calculated in salts of our own choice. We haven't compared this nucleus's calculated couplings with measured ones. Any hyperfine field from the 4f moments of Tb is left out.", "Where the asymmetry is near 1, the signs and Vzz's axis say little.", "The remaining notes are on the crystal's structure and ground state.", "Tb is calculated as trivalent, with its 4f electrons held in the core, so their moment and levels are left out. Its PAW file is pslibrary's, regenerated with an added f projector that was set by agreement with VASP."], "structure": {"cell": {"a": 3.784, "b": 10.955, "c": 7.037}, "sites": [["Tb", "4c", 0, 0.4554, 0.25], ["Ru", "8f", 0, 0.1657, 0.0535], ["C", "4a", 0, 0, 0], ["P", "4c", 0, 0.7308, 0.25]], "relaxed_in": "r²SCAN", "starting_structure": "a calculated one from the Materials Project"}, "values": {"sites": {"Ru": {"isomer_shift_mm_per_s": -0.26, "quadrupole_coupling_mm_per_s": 0.39, "Vzz_1e21_V_per_m2": 5.09, "asymmetry": 0.87, "Vzz_axis": "towards a neighbouring C"}}}, "ground_state": {"method": "r²SCAN", "program": "our DFT code", "energy_above_hull_meV_per_atom": 0, "magnetic_order_without_4f_moments": "none"}, "notes_on_the_results": {"notes": ["By Löwdin's projections, Ru's d orbitals hold 7.31 electrons, and dxy + dx²−y² − (dxz + dyz)/2 − dz² is +0.38, with z along the axis of Vzz. These counts move charge from anions to cations, so they compare only between sites with like neighbours, and to about 0.03 electron. A positive imbalance makes Vzz more positive, but uneven p orbitals, which aren't counted, often outweigh it."]}, "run_times": {"this_property": ["Our DFT code, r²SCAN single point with electric field gradients, 2 runs (10 atoms): 11 s (1,344 k-points) and 16 s (2,688 k-points) on 16 vCPUs (AMD EPYC).", "Our DFT code, r²SCAN single point (10 atoms, 600 k-points): 26 s on 4 vCPUs (AMD EPYC).", "Together these used 8.9 vCPU-minutes."]}}